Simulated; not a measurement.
{"formula": "NpF5", "space_group": "C2/c", "property": "band gap", "method": {"name": "HSE06, without phonons or spin–orbit coupling", "program": "dft", "known_error": "We have no test on such magnets, and in our tests on four magnetic dioxides of actinides HSE06 missed the measured gap by 0.3 eV on average."}, "notes": ["Spin–orbit coupling, which is left out, splits a partly filled f shell, and may change this gap markedly.", "The remaining notes are on the crystal's structure and ground state.", "A partly filled 5f shell has several states in r²SCAN, and a calculation can end in one that is up to 0.1 eV per atom above the lowest, with another gap and another ranking of the magnetic orders.", "The ground state's moments on neptunium are the spins alone, without the orbital moments that spin–orbit coupling brings. The real moments on neptunium, and their order, may be quite different, or they may vanish.", "r²SCAN puts the filled 5f levels of neptunium too high and the empty ones too low, so the real gap may be much wider than r²SCAN's, as it was by 1.5 to 2 eV in our tests of three dioxides.", "r²SCAN+rVV10 can choose the wrong magnetic order, or give one to a crystal that really has none."], "caution": "The crystal's structure or ground state is in some doubt; see the notes after the results.", "structure": {"cell": {"a": 7.574, "b": 6.238, "c": 8.996, "beta": 118.49}, "sites": [["Np", "4a", 0, 0, 0], ["F", "4e", 0, -0.0083, 0.25], ["F", "8f", 0.0959, 0.3035, 0.0313], ["F", "8f", 0.2813, 0.1133, 0.6311]], "relaxed_in": "r²SCAN+rVV10", "starting_structure": "a calculated one from the Alexandria database"}, "values": {"band_gap_eV": 3.63, "gap_type": "direct", "valence_top_at": "Γ", "conduction_bottom_at": "Γ", "least_direct_gap_eV": 3.63, "band_gap_with_spin_orbit_eV": null}, "ground_state": {"method": "r²SCAN+rVV10", "program": "dft", "energy_above_hull_meV_per_atom": 43, "band_gap_eV": 1.36, "band_gap_with_spin_orbit_eV": 1.31, "magnetic_order": "ferromagnetic", "kind_of_order_is_decided_in_this_method": false}, "notes_on_the_results": {"notes": ["Both edges belong to the majority spin.", "HSE06 with spin–orbit coupling isn't set up here for magnets. The change that the coupling makes in r²SCAN+rVV10 would leave a gap of 3.58 eV, but what it does to this partly filled shell there needn't hold in HSE06.", "The remaining notes are on the crystal's structure and ground state.", "Another structure of this formula, one from the Materials Project in space group I4/m, lies 20 meV per atom below the crystal.", "The magnetic order is undecided, since the lowest states are too close to rank with confidence.", "The gap depends on the order: in r²SCAN+rVV10 and on the same k-points, another state, with opposed spins and no net moment, has a gap that is 0.06 eV wider."]}, "run_times": {"this_property": ["HSE06 single point with band energies, 2 runs (12 atoms, 48 k-points, bands at 4 k-points, spin-polarised): 3.4 to 8.0 min each on 16 vCPUs (Intel Xeon).", "PBEsol+U single point, 2 runs (12 atoms, 16 k-points, spin-polarised): 9 to 18 s each on 4 vCPUs (Intel Xeon).", "PBEsol+U search for the lowest filling of the orbitals (12 atoms, 16 k-points, spin-polarised, light settings): 39 s on 4 vCPUs (Intel Xeon).", "Together these used 3.1 vCPU-hours."]}}